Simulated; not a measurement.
{"formula": "Sr3Ag8In3", "space_group": "C2/m", "property": "relaxed structure and formation energy", "method": {"name": "r²SCAN", "program": "dft", "known_error": "On alloys and other crystals with few anions or none in our tests, it missed measured formation enthalpies by 0.05 eV per atom and volumes by 1.5% on average. Its competing phases and elements may have used any of our builds. Put on one zero, their energies agreed within 0.13 meV per atom in nine of ten, but about one magnetic run in fifty ended in another state."}, "notes": ["A learned potential took the relaxation's first steps, and DFT finished it. No distortion of lower symmetry was looked for, except any that an order of spins or orbitals brings, so the crystal may be unstable against one.", "The hull is built from a list of measured and predicted phases of these elements, in the same method. Most of those were relaxed by a learned potential and then loosely by DFT, which in a few left the potential's cell as it was.", "In our tests the cohesive energies of 22 transition metals missed by 0.4 eV per atom on average, and a compound carries its elements' errors in proportion.", "The states at the Fermi level are averaged over about 0.1 eV.", "A label such as Sr1 counts that element's sites, in the structure's order.", "The formation energy is relative to fcc Sr (ferromagnetic in r²SCAN, unlike the real metal; the moments lower that metal by about 8 meV per Sr atom), fcc Ag and tetragonal In.", "Our list of phases has no other structure of this formula, so none was compared."], "structure": {"cell": {"a": 16.923, "b": 4.766, "c": 9.899, "beta": 123.62}, "sites": [["Sr", "2a", 0, 0, 0], ["Sr", "4i", 0.306, 0, 0.3217], ["Ag", "4i", 0.125, 0, 0.8388], ["Ag", "4i", 0.1271, 0, 0.401], ["Ag", "4i", 0.3318, 0, 0.6962], ["Ag", "4i", 0.4983, 0, 0.2968], ["In", "2c", 0, 0, 0.5], ["In", "4i", 0.3252, 0, 0.9772]], "relaxed_in": "r²SCAN", "before_relaxation": {"source": "a calculated one from the Alexandria database", "space_group": "C2/m", "cell": {"a": 17.045, "b": 4.843, "c": 9.994, "beta": 123.86}, "sites": [["Sr", "2a", 0, 0, 0], ["Sr", "4i", 0.3054, 0, 0.3202], ["Ag", "4i", 0.1254, 0, 0.8402], ["Ag", "4i", 0.1287, 0, 0.4036], ["Ag", "4i", 0.3319, 0, 0.6967], ["Ag", "4i", 0.4986, 0, 0.2998], ["In", "2c", 0, 0, 0.5], ["In", "4i", 0.3267, 0, 0.9776]]}}, "values": {"formation_energy_eV_per_atom": -0.286, "energy_above_hull_meV_per_atom": 30, "cohesive_energy_eV_per_atom": 2.82, "band_gap_eV": 0.0, "states_at_fermi_level_per_eV_per_atom": 0.42, "unenhanced_sommerfeld_coefficient_mJ_per_K2_per_mol_of_atoms": 0.99, "density_g_per_cm3": 7.34, "volume_Å3_per_atom": 23.75, "magnetic_order": "none", "dimensions_of_bonding": 3, "is_polar": false, "nearest_neighbours_Å": {"Ag–Ag": 2.8, "Ag–In": 2.8, "Sr–Ag": 3.27}, "neighbours": {"Sr1": "12 Ag at 3.28 to 3.80 Å and 4 In at 3.71 Å", "Sr2": "10 Ag at 3.27 to 3.52 Å and 5 In (2 at 3.48, 1 at 3.60 and 2 at 3.63 Å)", "Ag1": "4 In (1 at 2.80, 2 at 2.83 and 1 at 2.87 Å), 2 Ag at 2.95 Å and 3 Sr (1 at 3.28 and 2 at 3.41 Å)", "Ag2": "5 Ag (2 at 2.80, 2 at 3.00 and 1 at 3.05 Å), 1 In at 2.81 Å and 4 Sr (1 at 3.31, 2 at 3.33 and 1 at 3.52 Å)", "Ag3": "4 Ag (2 at 2.80, 1 at 2.84 and 1 at 3.05 Å), 1 In at 2.84 Å and 5 Sr (2 at 3.27, 1 at 3.48 and 2 at 3.65 Å)", "Ag4": "5 Ag (1 at 2.84, 2 at 2.95 and 2 at 3.00 Å), 3 In (1 at 2.89 and 2 at 3.11 Å) and 4 Sr (1 at 3.37, 1 at 3.40 and 2 at 3.80 Å)", "In1": "8 Ag (2 at 2.80, 2 at 2.81 and 4 at 3.11 Å) and 4 Sr at 3.63 Å", "In2": "5 Ag at 2.83 to 2.89 Å, 5 Sr (2 at 3.48, 1 at 3.60 and 2 at 3.71 Å) and 2 In at 3.69 Å"}, "lowest_mixture_of_other_formulas": [{"formula": "SrAg5", "space_group": "P6/mmm", "share_of_atoms": 0.643, "formation_energy_eV_per_atom": -0.181, "structure_is_from": "the Materials Project"}, {"formula": "SrIn2", "space_group": "P6_3/mmc", "share_of_atoms": 0.321, "formation_energy_eV_per_atom": -0.621, "structure_is_from": "the Materials Project"}, {"formula": "Ag", "share_of_atoms": 0.036}], "energy_above_that_mixture_meV_per_atom": 30}, "notes_on_the_results": {"notes": ["The relaxed crystal is itself among the listed phases, one from Alexandria.", "No lower state came from starting with parallel spins."]}, "run_times": {"relaxation_and_ground_state": ["The learned potential PET-MAD, first guess at the structure, which DFT may not use (14 atoms): 12 s on 4 vCPUs (AMD EPYC).", "r²SCAN single point, 2 runs (14 atoms): 19 s (120 k-points, light settings) and 25 s (36 k-points, spin-polarised) on 4 vCPUs (AMD EPYC).", "r²SCAN single point, 3 runs (14 atoms): from 12 s to 18 s (both of those: 120 k-points, spin-polarised, light settings) on 16 vCPUs (AMD EPYC), summing to 47 s.", "r²SCAN relaxation (14 atoms, 135 k-points, 5 steps): 16 s on 16 vCPUs (AMD EPYC).", "r²SCAN single point with band energies (14 atoms, 135 k-points, bands at 218 k-points): 38 s on 16 vCPUs (AMD EPYC).", "Together these used 31 vCPU-minutes."]}}